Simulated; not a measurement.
{"formula": "Sr2V0.375Sn0.625O4", "space_group": "I4/mmm", "property": "random alloy", "of": {"alloy": "Sr2V1-xSnxO4", "x": 0.625}, "method": {"name": "r²SCAN+U (U = 1 eV on V) on a special quasirandom cell of 112 atoms, at 0 K and without the entropy of mixing; the gap is HSE06's without spin–orbit coupling, from that cell's highest filled level to its lowest empty one", "program": "The DFT code, and icet 4.0 for the arrangement", "known_error": "In our tests on seven magnetic oxides of Ti or V, HSE06's gap was 0.9 to 2.2 eV wider than the measured one."}, "notes": ["The gap is that of one small arrangement, whose outermost levels may lie on a few atoms, so it can differ in a larger cell.", "In our tests two codes' mixing energies differed by up to 1.3 meV per atom, which here would be 0.04 eV in the interaction parameter.", "HSE06 can hold up the moments of an open d shell, and open a false gap in a compound that is really a metal, or make a real gap far too wide.", "r²SCAN+U can choose the wrong magnetic order for an end member, or give one to a crystal that really has none.", "The distances are means over each shared site's 6 nearest atoms."], "caution": "Some of these results are doubtful; see the notes after them.", "structure": {"cell": {"a": 4.011, "c": 12.45}, "sites": [["Sr", "4e", 0, 0, 0.3559], [{"V": 0.375, "Sn": 0.625}, "2a", 0, 0, 0], ["O", "4c", 0, 0.5, 0], ["O", "4e", 0, 0, 0.1599]], "relaxed_in": "r²SCAN+U", "starting_structure": "one between the relaxed Sr2VO4 and Sr2SnO4, both begun in the structure of Sr2VO4, which is a measured one from the Crystallography Open Database"}, "values": {"band_gap_eV": 2.9, "mixing_energy_meV_per_atom": 6.2, "interaction_parameter_eV_per_shared_site": 0.186, "formation_energy_eV_per_atom": -2.823, "net_spin_moment_μB_per_atom": 0.0, "mean_sizes_of_spin_moments_in_atomic_spheres_μB": {"V": 0.79}, "density_g_per_cm3": 5.51, "volume_Å3_per_atom": 14.3, "volume_above_vegards_law_percent": 0.3, "mean_nearest_neighbour_distances_Å": {"V–O": 1.95, "Sn–O": 2.04}}, "ground_state": {"method": "r²SCAN+U", "program": "dft", "energy_above_hull_meV_per_atom": 17}, "notes_on_the_results": {"notes": ["By a learned potential, Sr2SnO4 would distort in this structure and gain 12 meV per atom. Its energy and volume leave that out, while the alloy's cell was free to distort, so the mixing energy may be too low, and the departure from Vegard's law may be the distortion's.", "Among measured and predicted phases the hull is of Sr2SnO4 (P4_2/ncm), Sr3V2O8 (R-3m), SrO (Fm-3m) and Sn, and lies 11 meV per atom below the end members in this structure, from which the mixing energy is taken.", "The cell's spins were started in the antiferromagnetic order that was found for Sr2VO4, with its ions' orbitals filled as in the end members. No other start was tried, so a lower state may exist, and a real alloy's spins may be disordered. The mixing energy is taken from each end member's own lowest state, which for Sr2SnO4 has no moments.", "A U can give moments to a compound with one d electron that really has none, as it does the metal SrVO₃, and VO₂, whose ions really pair. An end member here has similarly small moments, so the alloy's values may share that doubt.", "The structure is the supercell's average, in Sr2VO4's symmetry, and the atoms lie up to 0.30 Å from its sites. A learned potential took the relaxation's first steps, and DFT finished it.", "The formation energy is relative to fcc Sr (ferromagnetic in r²SCAN, unlike the real metal; the moments lower that metal by about 8 meV per Sr atom), grey Sn, V's fitted energy and O₂'s fitted energy."]}, "run_times": {"this_property": ["r²SCAN+U single point, 20 runs: from 5 s (7 atoms, 100 k-points, spin-polarised) to 1.9 min (14 atoms, 256 k-points, spin-polarised) on 4 vCPUs, summing to 7.6 min.", "r²SCAN+U single point (14 atoms, 144 k-points, spin-polarised, light settings): 7 s on 16 vCPUs (AMD EPYC).", "r²SCAN+U single point (14 atoms, 50 k-points, spin-polarised): 3 s on one H100 GPU.", "r²SCAN+U single point (112 atoms, 48 k-points, spin-polarised): 8.6 min on 32 vCPUs (AMD EPYC).", "r²SCAN+U search for the lowest filling of the orbitals, 5 runs (spin-polarised, light settings): from 4 s to 21 min (both of those: 14 atoms, 3×3×3 k-mesh) on 4 vCPUs, summing to 27 min.", "r²SCAN+U relaxation, 2 runs (spin-polarised): 24 s (7 atoms, 243 k-points, 7 steps) and 77 s (14 atoms, 120 k-points, 16 steps) on 4 vCPUs (Intel Xeon).", "r²SCAN+U relaxation, 2 runs (14 atoms, spin-polarised): 4 s (120 k-points, 3 steps) and 4 s (200 k-points, 6 steps) on one H100 GPU.", "r²SCAN+U relaxation, 3 runs (spin-polarised): from 17 s (14 atoms, 200 k-points, 2 steps) to 11 min (112 atoms, 18 k-points, 6 steps) on 16 vCPUs (AMD EPYC), summing to 12 min.", "r²SCAN+U single point (14 atoms, 48 k-points, spin-polarised): 49 s on 4 vCPUs (Intel Xeon Platinum 8375C).", "r²SCAN+U single point with band energies, 3 runs (14 atoms, 200 k-points, spin-polarised): from 22 s (bands at 17 k-points) to 68 s (bands at 128 k-points) on 4 vCPUs (Intel Xeon), summing to 2.1 min.", "r²SCAN+U single point with band energies, 2 runs (112 atoms, 48 k-points, spin-polarised): 12 min (bands at 36 k-points) and 13 min (bands at 53 k-points) on 32 vCPUs (AMD EPYC).", "The learned potential PET-MAD, first guess at the structure, which DFT may not use (7 atoms): 12 s on 4 vCPUs (AMD EPYC).", "r²SCAN single point, 3 runs (7 atoms): from 7 s (100 k-points, spin-polarised) to 9 s (400 k-points) on 4 vCPUs (AMD EPYC), summing to 23 s.", "r²SCAN relaxation, 2 runs (7 atoms): 8 s (75 k-points, 7 steps) and 9 s (100 k-points, 5 steps) on 4 vCPUs (AMD EPYC).", "r²SCAN single point with band energies, 2 runs (7 atoms, 400 k-points): 7 s (bands at 7 k-points) and 12 s (bands at 60 k-points) on 4 vCPUs (AMD EPYC).", "The learned potential PET-OMat, relaxations of the shaken end members, with the choice of their supercell (112 atoms): 57 s on 4 vCPUs (Intel Xeon).", "icet and the learned potential PET-OMat, search for a special quasirandom structure, and its relaxation to start DFT from (112 atoms): 57 s on 4 vCPUs (Intel Xeon).", "HSE06 single point with band energies (112 atoms, 4 k-points, bands at 2 k-points, spin-polarised): 7.1 min on 32 vCPUs (AMD EPYC).", "Together these used 27 vCPU-hours and 11 s of an H100.", "Its runs, timed or not, include those on its pure end members."]}}